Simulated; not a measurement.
{"formula": "Ag0.25Cu1.75CdGeS4", "space_group": "Pmn2_1", "property": "random alloy", "of": {"alloy": "(Ag1-xCux)2CdGeS4", "x": 0.875}, "method": {"name": "r²SCAN on a special quasirandom cell of 96 atoms, at 0 K and without the entropy of mixing; the gap is HSE06's without spin–orbit coupling, self-consistent on one k-point, plus what a dense mesh adds in the end members, and with degenerate band edges averaged", "program": "The DFT code, and icet 4.0 for the arrangement", "known_error": "In our tests on 80 compounds of Cu or Ag, HSE06 missed the measured gap by 0.35 eV on average, and was usually too narrow."}, "notes": ["In our tests two codes' mixing energies differed by up to 1.3 meV per atom, which here would be 0.05 eV in the interaction parameter.", "The cell holds only 3 Ag atoms, so it is a rough stand-in for a random alloy, above all for the bowing.", "The distances are means over each shared site's 4 nearest atoms.", "The formation energy is relative to fcc Cu, fcc Ag, hcp Cd, diamond Ge and orthorhombic S₈.", "Our list of phases has no other structure of this formula, so none was compared."], "values": {"band_gap_eV": 1.65, "band_gap_with_spin_orbit_eV": 1.64, "gap_type": "direct", "valence_top_at": "Γ", "conduction_bottom_at": "Γ", "bowing_at_this_x_eV": 0.37, "end_members_gaps_in_this_structure_eV": {"Ag2CdGeS4": 1.76, "Cu2CdGeS4": 1.68}, "mixing_energy_meV_per_atom": 3.8, "interaction_parameter_eV_per_shared_site": 0.137, "formation_energy_eV_per_atom": -0.508, "density_g_per_cm3": 4.65, "volume_Å3_per_atom": 20.16, "volume_above_vegards_law_percent": -0.1, "mean_nearest_neighbour_distances_Å": {"Ag–S": 2.51, "Cu–S": 2.3}}, "structure": {"cell": {"a": 7.735, "b": 6.589, "c": 6.329}, "sites": [[{"Ag": 0.125, "Cu": 0.875}, "4b", 0.2486, 0.1729, 0], ["Cd", "2a", 0, 0.3433, 0.4969], ["Ge", "2a", 0, 0.6773, 0.9954], ["S", "2a", 0, 0.349, 0.8994], ["S", "2a", 0, 0.7018, 0.3496], ["S", "4b", 0.2303, 0.8429, 0.8654]], "relaxed_in": "r²SCAN", "starting_structure": "one between the relaxed Ag2CdGeS4 and Cu2CdGeS4, both begun in the structure of Ag2CdGeS4, which is a calculated one from the Materials Project"}, "ground_state": {"method": "r²SCAN", "program": "dft", "energy_above_hull_meV_per_atom": 4}, "notes_on_the_results": {"notes": ["The structure is the supercell's average, in Ag2CdGeS4's symmetry, and the atoms lie up to 0.26 Å from its sites. A learned potential took the relaxation's first steps, and DFT finished it."]}, "run_times": {"this_property": ["r²SCAN single point, 9 runs (16 atoms): from 41 s (120 k-points) to 2.1 min (36 k-points, spin-polarised) on 4 vCPUs, summing to 9.0 min.", "r²SCAN relaxation, 3 runs (6 steps): from 24 s (16 atoms, 36 k-points) to 20 min (96 atoms, 2×2×2 k-mesh) on 16 vCPUs, summing to 22 min.", "r²SCAN relaxation, 2 runs (16 atoms): 67 s (36 k-points, 2 steps) and 3.6 min (3×3×3 k-mesh, 7 steps) on 4 vCPUs (Intel Xeon).", "r²SCAN single point with band energies, 3 runs: from 21 s (16 atoms, 36 k-points, bands at 66 k-points) to 1.8 min (96 atoms, 1 k-point, bands at 1 k-point) on 16 vCPUs (AMD EPYC), summing to 2.9 min.", "r²SCAN single point with band energies, 4 runs (16 atoms): from 19 s (36 k-points, bands at 4 k-points) to 55 s (72 k-points, bands at 4 k-points) on 4 vCPUs, summing to 1.9 min.", "The learned potential PET-MAD, first guess at the structure, which DFT may not use (16 atoms): 17 s on 4 vCPUs (AMD EPYC).", "The learned potential PET-MAD, relaxations of the shaken end members, with the choice of their supercell (96 atoms): 74 s on 4 vCPUs (AMD EPYC).", "HSE06 single point with band energies, 4 runs (16 atoms, bands at 1 k-point): from 2.8 min (6 k-points) to 3.1 min (54 k-points) on 16 vCPUs (Intel Xeon), summing to 12 min.", "icet and the learned potential PET-MAD, search for a special quasirandom structure, and its relaxation to start DFT from (96 atoms): 3.4 min on 4 vCPUs (AMD EPYC).", "r²SCAN+SOC single point with band energies, 2 runs (16 atoms, 6 k-points, bands at 1 k-point): 2.6 min each on 4 vCPUs (Intel Xeon).", "HSE06 single point with unfolded bands (96 atoms, 1 k-point, bands at 1 k-point): 20 min on 32 vCPUs (Intel Xeon).", "Together these used 22 vCPU-hours.", "Its runs, timed or not, include those on its pure end members."]}}